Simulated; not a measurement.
{"formula": "Ga(SH)S", "space_group": "Pna2_1", "property": "refractive index and optical absorption", "method": {"name": "r²SCAN by independent particles, moved to HSE06's gap, without excitons, local fields, phonons or spin–orbit coupling", "program": "dft", "known_error": "In our tests on 54 crystals with direct gaps over 1.2 eV, it missed the refractive index measured below the gap by 3% on average, while Abbe numbers were about a quarter too high, and absorption near the edge was often only half the measured."}, "notes": ["The onsets share the error of HSE06's gap. In our tests on 150 semiconductors to which it gave 1 to 4 eV, HSE06 missed the measured gap by 0.3 eV on average, and was up to about 1 eV too narrow in ionic ones.", "The remaining notes are on the crystal's structure and ground state.", "The gap in r²SCAN is typically 20 to 30% too narrow, by our tests."], "structure": {"cell": {"a": 6.506, "b": 8.02, "c": 5.993}, "sites": [["Ga", "4a", 0.0589, 0.1124, 0], ["H", "4a", 0.1279, 0.6818, 0.165], ["S", "4a", 0.072, 0.1236, 0.3709], ["S", "4a", 0.0941, 0.6371, 0.3802]], "relaxed_in": "r²SCAN", "starting_structure": "a calculated one from the Alexandria database"}, "values": {"refractive_index_at_long_wavelengths": 2.14, "electronic_permittivity": 4.57, "refractive_index_at_589_nm": 2.21, "refractive_index_at_589_nm_by_polarisation": {"along a": 2.19, "along b": 2.21, "along c": 2.24}, "birefringence_at_long_wavelengths": 0.055, "birefringence_at_589_nm": 0.042, "abbe_number": 20, "onset_of_direct_absorption_at_1_per_μm_eV": 3.91, "onset_above_band_gap_eV": 0.12, "onset_of_direct_absorption_at_10_per_μm_eV": 4.45, "direct_absorption_at_589_nm_per_μm": 0, "efficiency_of_an_ideal_solar_cell_0.5_μm_thick_by_direct_absorption_percent": 0.1}, "ground_state": {"method": "r²SCAN", "program": "dft", "energy_above_hull_meV_per_atom": 8, "magnetic_order": "none"}, "notes_on_the_results": {"notes": ["Every transition is moved up by 0.70 eV, which makes the least direct gap 3.79 eV, as in HSE06. That is also its band gap.", "The transition across r²SCAN's least direct gap, at Γ, is forbidden or nearly so: its Kane energy 2|p|²/m is under 0.01 eV. The first transition at that point whose mean Kane energy is 1 eV or more lies 0.11 eV higher.", "Some polarisation reaches 1 per μm at 3.87 eV, and at 4.55 eV all of them do, a spread of 0.68 eV. By axis, it is first reached at 3.87 eV along a, 4.24 eV along b and 4.55 eV along c.", "Up to 11 eV, the mean ε₂, smoothed by 0.1 eV, has peaks of 7.6 at 6.3 eV and 8.3 at 7.5 eV."]}, "run_times": {"this_property": ["HSE06 single point with band energies (16 atoms, 24 k-points, bands at 4 k-points): 39 s on 16 vCPUs (Intel Xeon).", "r²SCAN single point with independent-particle optics (16 atoms, 72 k-points, 36-point k-mesh for the optics, 113 bands, k·p interpolation between the k-points): 89 s on 4 vCPUs (Intel Xeon).", "r²SCAN single point with independent-particle optics (16 atoms, 72 k-points, 1 k-point for the optics, 29 empty bands): 42 s on 4 vCPUs (Intel Xeon).", "Together these used 19 vCPU-minutes."]}}